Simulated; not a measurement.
{"formula": "Rh2S3", "space_group": "R-3", "property": "spin–orbit splittings at the band edges", "method": {"name": "r²SCAN with spin–orbit coupling", "program": "dft", "known_error": "In our tests on 11 semiconductors with no atom heavier than tellurium, r²SCAN's split-off energies were typically 5% under the measured ones (in Carrier and Wei, arXiv:cond-mat/0403409), while its gaps are usually too narrow, and its spin splittings have had only one test against measurement (Sakano et al., arXiv:1205.3005)."}, "notes": ["The bands, and so the gap, were made self-consistent with spin–orbit coupling, with no atom moved.", "The crystal has an inversion, which with time reversal keeps every level twofold, so no band's spins are split.", "Coordinates of k are in the reciprocal axes of the conventional cell."], "caution": "The crystal's structure or ground state is in some doubt; see the notes after the results.", "values": {"r²SCAN_gap_without_the_coupling_eV": 0.23, "r²SCAN_gap_with_the_coupling_eV": 0.22, "valence_top_at": "near k = (0.13, 0.19, 1.05)", "conduction_bottom_at": "Γ", "valence_spin_splitting_meV": 0, "valence_spin_splitting_coefficient_α_eV_Å": 0, "conduction_spin_splitting_meV": 0, "conduction_spin_splitting_coefficient_α_eV_Å": 0}, "measured": ["Measured on Rh2S3 (orthorhombic, Pbcn): band gap 0.8 eV (thermal gap).", "Measured on Rh2S3 (Pbcn): band gap 0.8 eV (300 K, thermal activation)."], "structure": {"cell": {"a": 6.055, "c": 16.416}, "sites": [["Rh", "3a", 0, 0, 0], ["Rh", "3b", 0, 0, 0.5], ["Rh", "6c", 0, 0, 0.1819], ["S", "18f", 0.0127, 0.3138, 0.0921]], "relaxed_in": "r²SCAN", "starting_structure": "a calculated one from the Alexandria database"}, "ground_state": {"method": "r²SCAN", "program": "dft", "energy_above_hull_meV_per_atom": 72, "magnetic_order": "none"}, "notes_on_the_results": {"notes": ["Without the coupling, neither edge is a threefold level that lies clear of the other bands, so no split-off energy is given.", "The remaining notes are on the crystal's structure and ground state.", "The crystal lies 72 meV per atom above another structure of this formula, a measured one (COD 9007492) in space group Pbcn.", "In r²SCAN, a gap as narrow as this crystal's is often half the real one, or less."]}, "run_times": {"this_property": ["r²SCAN+SOC single point with band energies (10 atoms, 98 k-points, with a search for the band edges over many further k-points): 7 s on 16 vCPUs (Intel Xeon)."]}}